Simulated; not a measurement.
{"formula": "SiP2O7", "space_group": "P2_1/c", "property": "dielectric response", "method": {"name": "r²SCAN perturbation theory, at 0 K", "program": "dft", "known_error": "In our tests against measurements, in r²SCAN, electronic permittivities of main-group and closed-shell compounds were typically 4% too high (65 crystals), and static ones under 20 were 4% off (85, mostly measured at room temperature)."}, "notes": ["The indices and the reflectance, at normal incidence, hold well below the gap and above the vibrations, and the polarisability is by Clausius and Mossotti's relation. A single permittivity is a mean over directions, and the single index and the reflectance follow from the mean electronic permittivity. The principal indices are listed lowest first, and the birefringence is their spread.", "Tensors have x along a and y in the plane of a and b, and a Born tensor is that of the atom at its site's listed position, with a row for each direction of the field. An element's sites are numbered in the structure's order.", "The listed frequencies are harmonic, at Γ and transverse, with each degenerate set given once. Stability away from Γ wasn't calculated.", "The remaining notes are on the crystal's structure and ground state.", "The gap in r²SCAN is typically 20 to 30% too narrow, by our tests."], "caution": "The crystal's structure or ground state is in some doubt; see the notes after the results.", "values": {"static_permittivity": 8.07, "electronic_permittivity": 2.91, "ionic_permittivity": 5.16, "refractive_index": 1.71, "principal_refractive_indices": [1.698, 1.702, 1.716], "birefringence": 0.018, "reflectance_below_the_gap": 0.068, "electronic_polarisability_Å3_per_formula_unit": 8.74, "static_permittivity_tensor": [[8.09, 0, -0.38], [0, 8.17, 0], [-0.38, 0, 7.94]], "electronic_permittivity_tensor": [[2.9, 0, -0.03], [0, 2.9, 0], [-0.03, 0, 2.93]], "born_charges_e": [{"site": "Si", "mean": 4.43, "tensor": [[4.69, 0.04, -0.12], [0.82, 4.29, 0.01], [0.42, -0.11, 4.32]]}, {"site": "P", "mean": 4.03, "tensor": [[3.91, -0.25, -0.13], [-0.57, 4.02, -0.02], [-0.42, -0.04, 4.16]]}, {"site": "O1", "mean": -1.97, "tensor": [[-1.61, 0.74, 0.96], [0.8, -1.72, -1.02], [1.08, -1.1, -2.57]]}, {"site": "O2", "mean": -1.72, "tensor": [[-2.06, 0.41, 0.63], [0.39, -1.35, -0.2], [0.63, -0.3, -1.76]]}, {"site": "O3", "mean": -1.81, "tensor": [[-1.4, -0.65, -0.23], [-0.7, -2.63, -0.66], [-0.22, -0.59, -1.4]]}, {"site": "O4", "mean": -1.73, "tensor": [[-1.99, -0.25, -0.69], [-0.2, -1.32, -0.16], [-0.74, -0.17, -1.87]]}], "infrared_active_frequencies_cm-1": [159, 193, 223, 249, 278, 297, 300, 329, 353, 372, 378, 405, 418, 430, 438, 484, 504, 512, 527, 551, 610, 630, 655, 684, 746, 1011, 1019, 1105, 1128, 1152, 1168, 1179, 1181], "permittivity_that_each_adds": [0.01, 0.07, 0.02, 0.11, 0.06, 0.0, 0.1, 0.31, 0.23, 0.13, 0.07, 0.4, 0.59, 0.0, 1.1, 0.55, 0.13, 0.03, 0.01, 0.01, 0.02, 0.13, 0.01, 0.16, 0.07, 0.25, 0.04, 0.1, 0.25, 0.09, 0.04, 0.04, 0.03], "other_optical_frequencies_cm-1": [161, 188, 242, 267, 329, 342, 374, 440, 462, 463, 528, 540, 556, 562, 584, 606, 704, 743, 1062, 1068, 1099, 1119, 1168, 1294], "highest_polar_longitudinal_frequency_cm-1": 1309}, "measured": ["Measured on SiP2O7 (cubic, Pa-3): highest zone-centre phonon 1234 cm⁻¹ (polycrystal, Ag mode, Raman spectroscopy)."], "structure": {"cell": {"a": 4.307, "b": 7.156, "c": 6.294, "beta": 103.78}, "sites": [["Si", "2a", 0, 0, 0], ["P", "4e", 0.3871, 0.1117, 0.6833], ["O", "2d", 0.5, 0, 0.5], ["O", "4e", 0.1495, 0.5107, 0.2626], ["O", "4e", 0.2359, 0.207, 0.0913], ["O", "4e", 0.3102, 0.6433, 0.639]], "relaxed_in": "r²SCAN", "starting_structure": "a calculated one from the Materials Project"}, "ground_state": {"method": "r²SCAN", "program": "dft", "energy_above_hull_meV_per_atom": 63, "magnetic_order": "none"}, "notes_on_the_results": {"notes": ["Of the 5.16 that the ions add to the mean permittivity, 1.10 comes from the vibration at 438 cm⁻¹ (kinetic energy 50% O and 41% Si), 0.59 from that at 418 cm⁻¹ (51% Si and 46% O) and 0.55 from that at 484 cm⁻¹ (73% O and 19% P). The lowest vibration that adds 0.1 or more is at 249 cm⁻¹ (71% O and 23% P), and adds 0.11. The polar vibrations' mean frequency, weighted by what each adds and taken over inverse squares, is 440 cm⁻¹. That leaves out those under 249 cm⁻¹, which together add only 0.09.", "The lowest optical vibration's kinetic energy is 71% O, 16% Si and 13% P, and the highest one's 65% O and 35% P.", "The structure's symmetry forbids piezoelectricity.", "The remaining notes are on the crystal's structure and ground state.", "The crystal lies 63 meV per atom above another structure of this formula, a measured one (COD 8103663) in space group P2_1/c too but with its atoms arranged differently."]}, "run_times": {"this_property": ["r²SCAN DFPT Γ-point phonons, permittivity and Born charges with their ground state (20 atoms, 48 k-points, further k-points of its own for the field's response): 45 s on 16 vCPUs (Intel Xeon)."]}}